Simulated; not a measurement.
{"material": "amorphous ZnSnO₃", "defect": "Y in place of Sn", "method": "These results are calculated by density functional theory, in the hybrid HSE06 unless a key names another functional. The film is modelled by 6 periodic cells, with no surface, which were chosen from 8 for a low energy and a wide gap. First the learned potential PET-MAD-S 1.6 quenched them from the melt at about 60 K/ps, with springs to keep hot anions from pairing. r²SCAN then aged each by keeping whichever of over 100 local disturbances lowered it, and r²SCAN+rVV10 relaxed it to zero stress. Plain r²SCAN then relaxed its atoms once more. Each site is a random Sn atom of a cell. The film only relaxes about the defect, and isn't melted or annealed with it, so an impurity that was there during growth may be bonded otherwise. Our plane-wave PAW DFT code relaxed each charge at fixed volume and spin, first in r²SCAN (500 eV) from distorted starts and from the neighbouring charges' structures, and then in HSE06 (450 eV) from the best of those, at the k-point (¼, ¼, ¼), with Γ too for the band edges. Spin–orbit coupling and zero-point motion are left out. Charged cells have Kumagai and Oba's correction, and vertical levels that of Gake et al., both in our own code, with the film's dielectric constants from perturbation theory in r²SCAN, at Γ in one to three of its cells.", "known_error": "In our tests, mostly on vacancies, H and main-group guests in oxides and nitrides, a site's thermodynamic level in HSE06 moved by 0.05 eV in VASP at the same structures (root mean square), by 0.2 in a cell four times as large, and by 0.2 with 60% more starts, which moved a mean of six sites by 0.1. Most hardly moved, and a few by 1 eV or more. Those starts moved HSE06's vertical levels by 0.4 eV, and formation energies in both HSE06 and r²SCAN by 0.2, apart from two sites in Si₃N₄. Where we compared them, HSE06's gaps of such cells lay from about 1.5 eV under measured ones (SiO₂ and AlN) to about 1 over (Nb₂O₅), so whether a level near an edge is in a real film's gap isn't settled.", "check_against_measurements": "In HSE06, eleven vertical levels in amorphous oxides were 0.9 eV from measured absorption, photoemission and detrapping energies (root mean square), which misses our bar of 0.6, though an absorption also has the attraction that these leave out. The error in a change was 1.2 eV, against 2.1 for predicting none. HSE06's thermodynamic levels in two silicate glasses failed against redox potentials in melts: under 80% of pairs were in order, and changes were worse than predicting none. A melt compensates each charge and these cells don't, and the errors follow the defect's charge, by about 1 eV for each unit.", "definitions": "A level is the Fermi level at which two relaxed charges are equal in energy, whatever barrier lies between them. A vertical level keeps the atoms of its first charge, and has no attraction between electron and hole. Each method's edges are its own highest filled and lowest empty levels of the same cell with nothing added. They can be tail states, and they and the film's own traps can lie on the miscoordinated atoms that a fast quench leaves. U is the level at which a charge gains an electron less that at which it loses one. It is given only at sites where every carrier is on or beside the defect, and the spin on the Y changes in both steps with no bond between anions made or broken, so its mean needn't be the difference of the mean levels. A carrier counts as spread if under about half of it lies in a sphere of 15 atoms' volume. So small a cell can't hold a shallow, hydrogen-like state. A state with no unpaired electron is spin-restricted. Each method has its own state of each charge, which is the lowest that it found, except that one with a spread carrier has to be 0.7 eV lower to count, and one with a carrier trapped elsewhere 0.5 eV. Charges that weren't tried can be lower, as the film itself can trap further carriers. A bond is any contact within 0.45 Å of the covalent radii's sum that no third atom bridges at over 80°. Formation energies have the Fermi level at the method's own valence edge, and exchange atoms with hcp Y and grey Sn. They leave out what the glass itself gained, where undoing the defect shows a gain. If the Y held all the change, its formal valence would be the charge plus 4. An atom's spin or share is that in its Voronoi cell.", "charges_tried": ["0", "−1"], "site": "6 of 6", "place_angstrom": [0.87, 9.58, 8.2], "bonds_of_the_Sn_that_was_there_in_r2scan": "O at 1.95, O at 1.98, O at 2.00, O at 2.07, O at 2.12 Å", "the_host_cells_atoms_by_number_of_bonds_in_r2scan": {"O": {"3": 43, "4": 20}, "Sn": {"5": 6, "6": 15}, "Zn": {"4": 16, "5": 5}}, "structure_before_relaxing_made_from_the_r2scan_host": {"lattice_angstrom": [[10.931, -0.06, -0.038], [-0.057, 10.764, -0.009], [-0.039, -0.009, 11.216]], "positions_angstrom": {"O1": [8.85, 0.82, 0.41], "O2": [0.03, 9.98, 2.48], "O3": [3.78, 0.92, 6.0], "O4": [9.13, 6.54, 5.35], "O5": [6.94, 2.47, 2.72], "O6": [0.09, 7.4, 3.5], "O7": [7.5, 9.18, 10.05], "O8": [3.66, 3.14, 4.32], "O9": [6.67, 7.82, 4.94], "O10": [1.49, 5.23, 7.82], "O11": [2.49, 6.38, 4.69], "O12": [9.9, 8.09, 0.79], "O13": [5.19, 1.1, 9.05], "O14": [1.04, 8.43, 9.97], "O15": [1.39, 2.72, 6.97], "O16": [0.16, 9.62, 6.33], "O17": [8.4, 1.33, 8.66], "O18": [10.15, 7.43, 7.9], "O19": [6.67, 2.05, 6.4], "O20": [10.23, 5.59, 9.91], "O21": [7.55, 6.45, 10.49], "O22": [5.57, 5.61, 3.37], "O23": [9.93, 2.51, 2.31], "O24": [7.69, 4.59, 1.11], "O25": [5.06, 8.12, 0.39], "O26": [9.46, 3.15, 10.82], "O27": [7.79, 9.44, 2.19], "O28": [5.07, 5.14, 11.92], "O29": [5.25, 8.93, 8.5], "O30": [4.6, 8.67, 2.99], "O31": [5.09, 5.97, 9.47], "O32": [0.3, 4.28, 4.61], "O33": [3.5, 3.14, 10.13], "O34": [3.05, 5.8, 2.16], "O35": [7.09, 6.81, 7.83], "O36": [1.99, 7.91, 7.73], "O37": [4.65, 6.7, 6.61], "O38": [9.16, 1.73, 5.3], "O39": [0.8, 2.66, 9.71], "O40": [2.32, 9.14, 4.65], "O41": [3.38, 0.27, -0.01], "O42": [0.52, 0.4, 0.07], "O43": [6.07, 10.71, 4.37], "O44": [2.33, 0.14, 8.51], "O45": [4.39, 9.18, 6.18], "O46": [8.46, 4.35, 4.12], "O47": [1.25, 1.35, 3.98], "O48": [6.56, 2.66, 10.96], "O49": [4.16, 3.8, 7.36], "O50": [7.84, 9.45, 6.82], "O51": [10.45, 5.29, 1.55], "O52": [6.58, 4.74, 5.91], "O53": [3.79, 0.43, 2.8], "O54": [4.28, 2.77, 1.44], "O55": [10.21, 10.38, 8.95], "O56": [8.44, 6.71, 2.8], "O57": [9.21, 9.49, 4.53], "O58": [6.89, 4.1, 8.69], "O59": [9.34, 4.28, 7.21], "O60": [1.84, 5.34, 10.55], "O61": [5.78, 0.16, 0.94], "O62": [2.3, 8.64, 1.45], "O63": [1.64, 3.3, 1.23], "Sn64": [4.01, 10.29, 4.56], "Sn65": [5.57, 5.25, 7.63], "Sn66": [2.43, 3.54, 8.43], "Sn67": [6.09, 7.77, 9.91], "Sn68": [9.93, 1.39, 9.9], "Sn69": [8.26, 2.65, 1.21], "Sn70": [8.15, 3.34, 5.93], "Sn71": [9.49, 8.31, 6.16], "Sn72": [0.61, 9.2, 0.56], "Sn73": [0.19, 4.24, 11.27], "Sn74": [0.83, 6.62, 9.08], "Sn75": [7.26, 6.0, 4.41], "Sn76": [6.1, 8.25, 6.81], "Sn77": [6.52, 4.71, 10.6], "Sn78": [9.45, 8.53, 2.76], "Sn79": [2.96, 7.67, 6.04], "Sn80": [4.05, 9.67, 1.27], "Sn81": [3.22, 4.43, 0.62], "Sn82": [4.84, 1.62, 10.95], "Sn83": [10.13, 5.52, 3.56], "Zn84": [8.95, 6.29, 0.67], "Zn85": [6.49, 8.99, 3.42], "Zn86": [2.28, 2.12, 5.45], "Zn87": [10.54, 2.41, 4.13], "Zn88": [4.13, 10.63, 7.94], "Zn89": [0.66, 10.25, 4.46], "Zn90": [6.7, 2.13, 8.45], "Zn91": [7.51, 10.12, 0.45], "Zn92": [8.22, 10.15, 8.62], "Zn93": [5.88, 4.02, 2.28], "Zn94": [1.99, 7.36, 3.0], "Zn95": [-0.34, 0.94, 1.79], "Zn96": [8.82, 5.83, 8.37], "Zn97": [3.6, 5.01, 3.98], "Zn98": [4.89, 2.59, 5.84], "Zn99": [4.8, 6.81, 1.9], "Zn100": [5.79, 1.03, 2.75], "Zn101": [7.88, 0.27, 5.33], "Zn102": [1.96, 1.11, 10.2], "Zn103": [0.22, 4.29, 6.56], "Zn104": [2.72, 2.17, 2.69], "Y105": [0.87, 9.58, 8.2]}}, "gap_in_hse06_ev": 2.66, "gap_in_r2scan_ev": 1.42, "levels": [{"charges": "0/−1", "above_valence_edge_in_hse06_ev": 0.97, "below_conduction_edge_in_hse06_ev": 1.69, "above_valence_edge_in_r2scan_ev": 0.16, "notes_on_hse06": ["Here the spin changes on the atoms beside the Y, and hardly on the Y itself."]}], "vertical_levels": [{"from_charge": "0", "to_charge": "−1", "above_valence_edge_in_hse06_ev": 2.46, "below_conduction_edge_in_hse06_ev": 0.2}], "states_in_hse06": [{"charge": "0", "unpaired_electrons": 1, "carriers": "on or beside the defect", "lowest_of_the_charges_tried_at_fermi_levels": "below 0.97 eV", "formation_energy_in_r2scan_ev": -3.32, "bonds_of_the_added_Y": "O at 2.08, O at 2.15, O at 2.24, O at 2.25, O at 2.28, O at 2.86 Å", "atoms_with_most_spin": [{"atom": "O44", "spin": 0.9, "from_the_added_atom_angstrom": 2.3, "bonds": "Zn at 2.00, Y at 2.25 Å"}], "other_minima": [{"uncorrected_energy_over_this_in_hse06_ev": 0.28, "unpaired_electrons": 1, "carriers": "some trapped elsewhere in the film"}], "unpaired_electrons_tried_in_either_method": [1], "starts": {"HSE06": 3, "r²SCAN": 9}, "largest_force_ev_per_angstrom": 0.013, "relaxed_positions_of_atoms_that_moved_over_0.15_angstrom": {"O16": [0.15, 9.63, 6.17], "O21": [7.47, 6.52, 10.6], "O44": [2.61, 0.56, 8.46], "O55": [10.2, 10.38, 9.12], "O57": [8.99, 9.39, 4.49], "Zn88": [4.36, 10.67, 7.88], "Zn95": [-0.59, 0.82, 1.83], "Zn96": [8.89, 5.85, 8.24], "Zn102": [1.88, 1.7, 11.12], "Zn104": [2.84, 2.17, 2.81], "Y105": [0.96, 9.76, 8.15]}}, {"charge": "−1", "unpaired_electrons": 0, "lowest_of_the_charges_tried_at_fermi_levels": "above 0.97 eV", "formation_energy_in_r2scan_ev": -3.16, "correction_included_in_hse06_ev": 0.11, "bonds_of_the_added_Y": "O at 2.09, O at 2.19, O at 2.19, O at 2.29, O at 2.32 Å", "unpaired_electrons_tried_in_either_method": [0], "starts": {"HSE06": 2, "r²SCAN": 6}, "largest_force_ev_per_angstrom": 0.013, "relaxed_positions_of_atoms_that_moved_over_0.15_angstrom": {"O10": [1.54, 5.02, 7.98], "O13": [5.37, 1.08, 9.11], "O15": [1.26, 2.67, 6.8], "O18": [10.21, 7.33, 7.79], "O44": [2.52, 0.86, 8.44], "O49": [4.16, 3.65, 7.4], "O57": [9.05, 9.4, 4.51], "O60": [1.8, 5.49, 10.7], "O63": [1.59, 3.26, 1.07], "Sn66": [2.39, 3.04, 8.37], "Sn73": [0.14, 4.36, 11.17], "Zn88": [4.21, 10.86, 7.89], "Zn95": [-0.52, 0.83, 1.84], "Zn102": [1.89, 1.66, 11.04], "Zn104": [2.85, 2.14, 2.78], "Y105": [1.11, 9.92, 8.19]}}]}